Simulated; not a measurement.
{"formula": "NaAu4Ga2", "space_group": "P2_1/c", "property": "Mössbauer parameters", "of": {"nucleus": "197Au"}, "method": {"name": "r²SCAN", "program": "dft", "known_error": "Those of linear gold(I) were 11 to 38% too small, and those of square-planar gold(III) up to 1.9 mm/s off, most of all where the measured one is near zero."}, "notes": ["Spin–orbit coupling is left out, which can move the gradients at and beside Au. In our tests it moved some heavy elements' by next to nothing, and Bi's in Bi₂Se₃ by over half."], "values": {"sites": {"Au1": {"isomer_shift_mm_per_s": null, "quadrupole_splitting_mm_per_s": 1.48, "Vzz_1e21_V_per_m2": 13.8, "asymmetry": 0.23, "Vzz_axis": "at 51° to its shortest bond (to Ga)"}, "Au2": {"isomer_shift_mm_per_s": null, "quadrupole_splitting_mm_per_s": 2.56, "Vzz_1e21_V_per_m2": 23.6, "asymmetry": 0.4, "Vzz_axis": "at 77° to its shortest bond (to Ga)"}, "Au3": {"isomer_shift_mm_per_s": null, "quadrupole_splitting_mm_per_s": 2.02, "Vzz_1e21_V_per_m2": 18.3, "asymmetry": 0.5, "Vzz_axis": "at 59° to its shortest bond (to Ga)"}, "Au4": {"isomer_shift_mm_per_s": null, "quadrupole_splitting_mm_per_s": 1.17, "Vzz_1e21_V_per_m2": 10.8, "asymmetry": 0.33, "Vzz_axis": "at 87° to its shortest bond (to Ga)"}}}, "structure": {"cell": {"a": 8.267, "b": 7.387, "c": 9.293, "beta": 115.38}, "sites": [["Na", "4e", 0.2122, 0.0443, 0.1757], ["Au", "4e", 0.1486, 0.7191, 0.9267], ["Au", "4e", 0.167, 0.1019, 0.8403], ["Au", "4e", 0.3636, 0.1066, 0.5368], ["Au", "4e", 0.3801, 0.6463, 0.2666], ["Ga", "4e", -0.0002, 0.1303, 0.3855], ["Ga", "4e", 0.4849, 0.671, 0.5848]], "relaxed_in": "r²SCAN", "starting_structure": "a measured one from the Crystallography Open Database"}, "ground_state": {"method": "r²SCAN", "program": "dft", "energy_above_hull_meV_per_atom": 0, "magnetic_order": "none"}, "notes_on_the_results": {"notes": ["The parameters are for atoms at rest. Velocities are for the γ ray of 77.3 keV. The splitting has the sign of eQVzz, for the ground level's tabulated quadrupole moment Q of +547 mb (Stone, IAEA, INDC(NDS)-0833, 2021). A site's number counts its element's sites in the structure's order.", "At Au1 the isomer shift comes out as +1.84 mm/s.", "At Au2 the isomer shift comes out as +2.42 mm/s.", "At Au3 the isomer shift comes out as +1.83 mm/s.", "At Au4 the isomer shift comes out as +2.13 mm/s.", "By Löwdin's projections in the DFT code, Au1's d orbitals hold 9.67 electrons, and dxy + dx²−y² − (dxz + dyz)/2 − dz² is −0.06, with z along the axis of Vzz; Au2's d orbitals hold 9.68 electrons, and dxy + dx²−y² − (dxz + dyz)/2 − dz² is −0.10, with z along the axis of Vzz; Au3's d orbitals hold 9.71 electrons, and dxy + dx²−y² − (dxz + dyz)/2 − dz² is −0.05, with z along the axis of Vzz. These counts move charge from anions to cations, so they compare only between sites with like neighbours, and to about 0.03 electron. A positive imbalance makes Vzz more positive, but uneven p orbitals, which aren't counted, often outweigh it.", "The isomer shift is against a source in Pt, from the density at the nucleus by a straight line that is fitted to the measured shifts of 12 sites. It misses those by nearly a fifth of their range, so the shift isn't given as a value."]}, "run_times": {"this_property": ["r²SCAN single point with electric field gradients (28 atoms, 216 k-points): 78 s on 16 vCPUs (Intel Xeon).", "r²SCAN single point with electric field gradients on a coarser k-mesh as a check (28 atoms, 120 k-points): 4.0 min on 4 vCPUs (Intel Xeon).", "r²SCAN single point (28 atoms, 192 k-points): 1.7 min on 16 vCPUs (Intel Xeon).", "Together these used 64 vCPU-minutes."]}}